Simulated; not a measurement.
{"formula": "CaPdP2O7", "space_group": "Imma", "property": "point defect", "of": {"defect": "Ho on Ca's site"}, "method": {"name": "HSE06 supercell at one k-point, with the atoms held where r²SCAN left them after a search in PBEsol, and corrected for its size, with the 4f electrons of Ho held in the core, as many as Ho³⁺ has", "program": "VASP 6.6.1, with our DFT code for the band gap and the permittivities, and pydefect 0.10.1 for the correction", "known_error": "This sort of defect wasn't checked systematically, but donors' levels deeper than 0.1 eV were 0.3 eV from measured ones on average, and anion vacancies' 0.5 eV; any level at which the 4f shell of Ho gains or loses an electron is missing, and so is any charge that needs one."}, "notes": ["Charges from +1 to −1 were calculated, in a supercell of 110 atoms whose images lie 11.5 Å apart. There, at one mean-value k-point, away from Γ, VASP relaxed ten defect structures with PBEsol, and then, with r²SCAN, the best at each charge that the defect held. A relaxation stops, often at its first step in the second functional, once it is predicted to gain under 4 meV more in the first or 8 meV in the second, and that gain is counted. One that runs out of steps may have up to 50 meV left. The size correction (after Kumagai and Oba) uses a static permittivity of 6.6 to 15.7 by axis."], "caution": "Some of these results are doubtful; see the notes after them.", "values": {"stable_charges": null, "transition_levels": null}, "structure": {"cell": {"a": 5.873, "b": 12.963, "c": 7.26}, "sites": [["Ca", "4a", 0, 0, 0], ["Pd", "4c", 0.25, 0.25, 0.25], ["P", "8h", 0, 0.1398, 0.5616], ["O", "4e", 0, 0.25, 0.6632], ["O", "8h", 0, 0.0574, 0.7031], ["O", "16j", 0.2192, 0.1374, 0.4434]], "relaxed_in": "r²SCAN", "starting_structure": "a calculated one from the Materials Cloud three-dimensional crystals database, as copied in the data set Massive Atomic Diversity"}, "ground_state": {"method": "r²SCAN", "program": "our DFT code", "energy_above_hull_meV_per_atom": 0, "magnetic_order": "none"}, "notes_on_the_results": {"notes": ["VASP then ran HSE06 on two of the defect's structures and on the perfect cell, with the atoms held. Those are the states that were stable in r²SCAN or might become so, and the hybrid hasn't tested any other charge. The valence-band top is the perfect cell's highest level, moved by r²SCAN's step from its k-point to the true top, and the gap of 2.4 eV is HSE06's by our DFT code.", "Its levels in HSE06 aren't settled, since not every run finished soundly.", "Counting from the valence-band top, the study from r²SCAN's energies, in the same gap, has (+1/0) at 2.08 eV.", "These further numbers aren't settled. HSE06 has only a state at a charge of +1, and so no level.", "The remaining notes are on the crystal's structure and ground state.", "In our tests on compounds of Rh, Ir, Pd, Pt or Au with oxygen or a halogen, so narrow a gap in r²SCAN was typically 45 to 65% narrower than HSE06's, which may itself be too wide."]}, "run_times": {"this_property": ["Our DFT code, r²SCAN single point (22 atoms, 32 k-points): 9 s on 4 vCPUs (AMD EPYC).", "Our DFT code, HSE06 single point with band energies (22 atoms, 75 k-points, bands at 2 k-points): 2.6 min on 16 vCPUs (AMD EPYC).", "Our DFT code, r²SCAN single point with band energies (22 atoms, 75 k-points, bands at 4 k-points): 14 s on 4 vCPUs (AMD EPYC).", "Our DFT code, r²SCAN DFPT Γ-point phonons, permittivity and Born charges with their ground state (22 atoms, 135 k-points, further k-points of its own for the field's response): 3.1 min on 16 vCPUs (AMD EPYC).", "pydefect, finite-size charge corrections, 13 runs: 2 to 4 s each on 4 vCPUs, summing to 35 s.", "Its runs, timed or not, include those on the perfect crystal, and the semilocal search for the defect's structures."]}}